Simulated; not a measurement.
{"formula": "CsRbReS4", "space_group": "P2_1/m", "property": "orbital make-up of the electronic states", "method": {"name": "r²SCAN+rVV10, with Löwdin's projections of the states", "program": "our DFT code", "known_error": "In our tests on 61 crystals, our DFT code and VASP agreed within 0.05 eV on a centre and 1 point on a share nine times in ten, but another choice of orbitals often changes a share by 10 to 60% of itself, and typically moves a centre by 0.1 eV, or by 0.3 for an early metal's d and 0.7 for a metal's p."}, "notes": ["Our DFT code projects the states on free atoms' orbitals, made orthogonal by Löwdin's method, and our own script averages over energy, so counts and shares are approximate.", "A shell's centre is the mean energy of the middle 80% of its filled states, over all its element's atoms, and its marks are the means around their 10% and 90% points. Its count includes its share of the bonds, so a formally empty shell has one too.", "Energies are from the Fermi level, and states are counted down to −12 eV, or −17 for Cs 5p, Rb 4p and S 3p. A shell may have gaps between its marks, so its centre is a mean and needn't be a level. Weight in a distant band can pull a mark far out, and the centre too.", "Densities of states are of both spins, and are converged to about 5%, except beside narrow peaks and in dips. Those at the Fermi level are averaged over about 0.1 eV, so beside a steep edge they take in its tail.", "The empty d shells of Cs and Rb aren't projected on, though those of Ca, Sr and Ba are. So the other atoms' figures take in part of that weight, and can read up to about a fifth higher than they would beside one of those three.", "The rest of the states lies in shells that aren't named, such as most elements' outer s, or in no orbital, as between the atoms. Most metals' empty p shells aren't projected on, so their neighbours' counts and shares take in part of that weight.", "These states are calculated without spin–orbit coupling, which would split Cs 5p, Rb 4p and Re 5d.", "The remaining notes are on the crystal's structure and ground state.", "The magnetic orders were compared without spin–orbit coupling, which is strong on Re, and can change which is lowest.", "r²SCAN+rVV10 can give a metal moments that are too large, or that the real one lacks, and can choose the wrong order."], "structure": {"cell": {"a": 6.636, "b": 6.963, "c": 9.94, "beta": 110.92}, "sites": [["Cs", "2e", 0.1137, 0.25, 0.3855], ["Rb", "2e", 0.2912, 0.25, 0.9875], ["Re", "2e", 0.6546, 0.25, 0.7708], ["S", "2e", 0.8067, 0.25, 0.0063], ["S", "2e", 0.8988, 0.25, 0.6723], ["S", "4f", 0.4524, -0.0025, 0.7043]], "relaxed_in": "r²SCAN+rVV10", "starting_structure": "a calculated one from the Alexandria database"}, "values": {"filled_shells": {"Cs 5p": {"electrons_per_atom": 6.0, "centre_eV": -8.95, "lower_mark_eV": -9.1, "upper_mark_eV": -8.6}, "Rb 4p": {"electrons_per_atom": 6.0, "centre_eV": -11.37, "lower_mark_eV": -11.5, "upper_mark_eV": -11.3}, "Re 5d": {"electrons_per_atom": 5.1, "centre_eV": -4.85, "lower_mark_eV": -5.3, "upper_mark_eV": -2.5}, "S 3p": {"electrons_per_atom": 4.6, "centre_eV": -3.52, "lower_mark_eV": -5.2, "upper_mark_eV": -2.0}}, "states_at_the_fermi_level_per_eV_per_atom": 0.49, "mean_states_per_eV_per_atom_in_ranges_from_the_fermi_level": {"−1.5 to 0 eV": 0.095, "−0.3 to 0 eV": 0.47, "0 to 0.3 eV": 0.43, "0 to 1.5 eV": 0.49}, "shares_at_the_fermi_level_percent": {"S 3p": 51, "Re 5d": 43, "the rest": 7}, "states_at_the_fermi_level_per_eV_per_atom_of_its_element": {"Re 5d": 1.46, "S 3p": 0.44}}, "ground_state": {"method": "r²SCAN+rVV10", "program": "our DFT code", "energy_above_hull_meV_per_atom": 14, "magnetic_order": "ferromagnetic"}, "notes_on_the_results": {"notes": ["Within 1.5 eV of the Fermi level the density of states, per eV and atom and averaged over about 0.1 eV, is highest (0.97) at the upper end of that range. Unaveraged, it is under 0.002, as in a gap or a very light band, from about −1.67 to −0.27 eV."]}, "run_times": {"this_property": ["Our DFT code, r²SCAN+rVV10 single point with density of states (14 atoms, 120 k-points, 770-point k-mesh for the density of states, spin-polarised): 2.0 min on 16 vCPUs (AMD EPYC)."]}}